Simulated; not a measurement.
{"formula": "Bi2Ge2Te5", "space_group": "P-3m1", "property": "one free layer's structure and bands, and the energy to peel it off the crystal", "method": {"name": "r²SCAN+rVV10, with HSE06 for the gap that is marked so", "program": "dft", "known_error": "In our tests its exfoliation energies lay within the wide scatter of measurements for three crystals and 35% under the one measurement for a fourth, the gaps of 11 monolayers were on average a fifth narrower than tunnelling spectra give on a substrate (which itself narrows them), and the ionisation energies of three dichalcogenides were within 0.15 eV of the usual values on a substrate, so that with the narrow gaps their affinities came out 0.4 to 0.6 eV too large, while wide-gap BN's ionisation energy was 1.5 eV too small. Those tests were all without HSE06."}, "notes": ["Here k is in the reciprocal vectors of the layer's cell.", "The layer's other figures leave out spin–orbit coupling.", "The shortest contact between the crystal's layers is Te–Te.", "The layer was relaxed with about 14 Å of vacuum between its images, keeping its symmetry, and wasn't tested for distortions or unstable vibrations. Its cell is converged to about 0.3% by its stress, with any steps made between relaxations in fixed cells.", "The space group and the ground state are the bulk crystal's, as are the sizes of the errors in the later notes, though their warnings about the method hold for the layer too."], "caution": "Some of these results are doubtful; see the notes after them.", "values": {"exfoliation_energy_meV_per_Å2": 19.0, "exfoliation_energy_meV_per_atom": 33, "layer_band_gap_eV": 0.59, "layer_gap_is_direct": false, "layer_least_direct_gap_eV": 0.73, "layer_valence_top_at": "a point near k = (0.1, 0.08)", "layer_conduction_bottom_at": "Γ", "layer_band_gap_hse06_eV": 0.7, "layer_band_gap_with_spin_orbit_eV": 0.0, "layer_ionisation_energy_eV": 5.23, "layer_electron_affinity_eV": 4.63, "layer_magnetic_order": "none", "layer_thickness_between_outermost_nuclei_Å": 14.97, "layer_strain_when_freed_percent": -0.4, "layer_spacing_in_the_crystal_Å": 17.89, "shortest_contact_between_layers_Å": 3.88}, "structure": {"free_layer": {"layer_group_in_its_standard_setting": "p-3m1", "cell": {"a": 4.249, "b": 4.249, "gamma": 120.0}, "columns": ["element", "x", "y", "height_Å"], "atoms": [["Bi", 0.3333, 0.6667, -2.114], ["Bi", 0.6667, 0.3333, 2.114], ["Ge", 0.0, 0.0, -6.104], ["Ge", 0.0, 0.0, 6.104], ["Te", 0.3333, 0.6667, -7.483], ["Te", 0.6667, 0.3333, -3.914], ["Te", 0.0, 0.0, 0.0], ["Te", 0.3333, 0.6667, 3.914], ["Te", 0.6667, 0.3333, 7.483]], "relaxed_in": "r²SCAN+rVV10"}, "bulk_crystal": {"cell": {"a": 4.267, "c": 17.885}, "sites": [["Bi", "2d", "1/3", "2/3", 0.1177], ["Ge", "2c", 0, 0, 0.3391], ["Te", "1a", 0, 0, 0], ["Te", "2d", "1/3", "2/3", 0.4161], ["Te", "2d", "1/3", "2/3", 0.7822]], "relaxed_in": "r²SCAN+rVV10", "starting_structure": "a calculated one from the Alexandria database"}}, "ground_state": {"method": "r²SCAN+rVV10", "program": "dft", "energy_above_hull_meV_per_atom": 54, "magnetic_order": "none"}, "notes_on_the_results": {"notes": ["Where the edges lie is less sure than the gap, since other valleys may come close.", "In HSE06, by the DFT code, at the same positions and without spin–orbit coupling, the layer's gap is 0.70 eV, indirect by 0.20 eV. The crystal's gap in HSE06 is zero.", "In the DFT code's r²SCAN+rVV10, the layer's gap is none, or under 0.05 eV, with spin–orbit coupling and 0.59 eV without. The coupling may have inverted the bands, which wasn't tested.", "The remaining notes are on the crystal's structure and ground state.", "Another structure of this formula, one from the Materials Project in space group P-3m1 too but with its atoms arranged differently, lies 18 meV per atom below the crystal.", "The ground state's bands, in r²SCAN+rVV10, touch or overlap only slightly, and that functional can close a real gap."]}, "run_times": {"this_property": ["r²SCAN+rVV10 single point, 5 runs (9 atoms, 676 k-points): 7 to 24 s each on 16 vCPUs, summing to 87 s.", "r²SCAN+rVV10 single point, 3 runs (9 atoms, cell with vacuum): from 10 s (36 k-points) to 14 s (169 k-points) on 4 vCPUs (Intel Xeon), summing to 36 s.", "r²SCAN+rVV10 relaxation in a fixed cell, 3 runs (9 atoms, 169 k-points, cell with vacuum): from 7 s (5 steps) to 8 s (4 steps) on 16 vCPUs, summing to 23 s.", "r²SCAN+rVV10 single point with band energies, 4 runs (9 atoms, 64 k-points, cell with vacuum): from 7 s (bands at 30 k-points) to 13 s (bands at 53 k-points) on 16 vCPUs (Intel Xeon), summing to 40 s.", "HSE06 single point with band energies, 2 runs (9 atoms): 43 s (49 k-points, bands at 3 k-points, cell with vacuum) and 65 s (98 k-points, bands at 5 k-points) on 16 vCPUs (Intel Xeon).", "r²SCAN+rVV10+SOC single point with band energies (9 atoms, 36 k-points, bands at 10 k-points, cell with vacuum): 13 s on 16 vCPUs (Intel Xeon).", "Together these used 75 vCPU-minutes."]}}